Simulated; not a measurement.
{"formula": "Cd(SO2)2(AsF6)2", "space_group": "Fdd2", "property": "electric field gradients and quadrupole couplings", "method": {"name": "r²SCAN", "program": "dft", "known_error": "In our tests on 74 crystals, 83 quadrupole couplings of various elements lay typically 10% from the measured ones, and within 25% four times in five, though small ones can be far off."}, "notes": ["The gradients are for atoms at rest. Vzz is the tensor's principal value of largest size. A coupling is the size of eQVzz/h, for the isotope's tabulated quadrupole moment Q (Stone, IAEA, INDC(NDS)-0833, 2021). A site's number counts its element's sites in the structure's order.", "The remaining notes are on the crystal's structure and ground state.", "The gap of a halide in r²SCAN is typically 25 to 35% too narrow, by our tests."], "caution": "The crystal's structure or ground state is in some doubt; see the notes after the results.", "structure": {"cell": {"a": 15.277, "b": 17.871, "c": 8.398}, "sites": [["Cd", "8a", 0, 0, 0.0424], ["As", "16b", 0.0793, 0.196, 0.9314], ["S", "16b", 0.0752, 0.1221, 0.4273], ["O", "16b", 0.0586, 0.0755, 0.2911], ["O", "16b", 0.1124, 0.4325, 0.656], ["F", "16b", 0.0031, 0.1985, 0.0827], ["F", "16b", -0.0011, 0.1847, 0.7917], ["F", "16b", 0.0908, 0.4414, 0.0372], ["F", "16b", 0.0867, 0.4547, 0.3251], ["F", "16b", 0.084, 0.097, 0.955], ["F", "16b", 0.0749, 0.293, 0.9123]], "relaxed_in": "r²SCAN", "starting_structure": "a calculated one from the Materials Project"}, "values": {"sites": {"Cd": {"Vzz_1e21_V_per_m2": 3.83, "asymmetry": 0.78}, "As": {"Vzz_1e21_V_per_m2": 4.22, "asymmetry": 0.77, "Vzz_axis": "towards a neighbouring F", "isotope": "75As", "quadrupole_coupling_size_MHz": 31.8, "highest_NQR_line_MHz": 17.4}, "S": {"Vzz_1e21_V_per_m2": -17.2, "asymmetry": 0.59, "isotope": "33S", "quadrupole_coupling_size_MHz": 28.8, "highest_NQR_line_MHz": 15.2}, "O1": {"Vzz_1e21_V_per_m2": -12.0, "asymmetry": 0.03, "isotope": "17O", "quadrupole_coupling_size_MHz": 7.42, "highest_NQR_line_MHz": 2.23}, "O2": {"Vzz_1e21_V_per_m2": -11.3, "asymmetry": 0.3, "isotope": "17O", "quadrupole_coupling_size_MHz": 6.98, "highest_NQR_line_MHz": 2.06}, "F1": {"Vzz_1e21_V_per_m2": 20.5, "asymmetry": 0.02}, "F2": {"Vzz_1e21_V_per_m2": 20.6, "asymmetry": 0.04}, "F3": {"Vzz_1e21_V_per_m2": 20.7, "asymmetry": 0.03}, "F4": {"Vzz_1e21_V_per_m2": 21.1, "asymmetry": 0.03}, "F5": {"Vzz_1e21_V_per_m2": 19.6, "asymmetry": 0.16}, "F6": {"Vzz_1e21_V_per_m2": 19.1, "asymmetry": 0.1}}}, "ground_state": {"method": "r²SCAN", "program": "dft", "energy_above_hull_meV_per_atom": 26, "magnetic_order": "none"}, "notes_on_the_results": {"notes": ["By Löwdin's projections, As's p orbital along the axis of Vzz holds 0.56 electrons, and the two across it 0.56 each on average. These counts move charge from anions to cations, so they compare only between sites with like neighbours, and to about 0.03 electron. In our tests an imbalance of under 0.2 electron followed the gradient poorly.", "The remaining notes are on the crystal's structure and ground state.", "The crystal's relaxation moved far from the starting structure."]}, "run_times": {"this_property": ["r²SCAN single point with electric field gradients (42 atoms, 96 k-points): 31 s on 16 vCPUs (AMD EPYC).", "r²SCAN single point (42 atoms, 96 k-points): 51 s on 16 vCPUs (AMD EPYC).", "Together these used 22 vCPU-minutes."]}}